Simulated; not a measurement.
{"formula": "Ra2AmSnO6", "space_group": "Fm-3m", "property": "refractive index and optical absorption", "method": {"name": "r²SCAN by independent particles, moved to HSE06's gap, without excitons, local fields, phonons or spin–orbit coupling", "program": "dft", "known_error": "We have no test on magnets, and in our tests on 54 other crystals with direct gaps over 1.2 eV, it missed the refractive index measured below the gap by 3% on average."}, "notes": ["Spin–orbit coupling, which is left out, splits a partly filled f shell, and may change the gap and this spectrum markedly.", "The onsets share the error of HSE06's gap. We have no test on such magnets, and in our tests on four magnetic dioxides of actinides HSE06 missed the measured gap by 0.3 eV on average.", "Coordinates of k are in the reciprocal axes of the conventional cell.", "The remaining notes are on the crystal's structure and ground state.", "Nearly all the compounds of Am and Ra from which the hull is built are copies of like elements' compounds, so a missing competing phase is likelier than usual.", "A partly filled 5f shell has several states in r²SCAN, and a calculation can end in one that is up to 0.1 eV per atom above the lowest, with another gap and another ranking of the magnetic orders. In our tests against measurement, r²SCAN bound trivalent americium too weakly, by about 0.8 eV for each Am atom, and tetravalent by 0.4. So it can make americium divalent where it really isn't.", "r²SCAN puts the filled 5f levels of americium too high and the empty ones too low, so the real gap may be much wider than r²SCAN's, as it was by 1.5 to 2 eV in our tests of three dioxides.", "r²SCAN can choose the wrong magnetic order, or give one to a crystal that really has none."], "caution": "Some of these results are doubtful; see the notes after them.", "structure": {"cell": {"a": 8.61}, "sites": [["Ra", "8c", 0.25, 0.25, 0.25], ["Am", "4a", 0, 0, 0], ["Sn", "4b", 0.5, 0.5, 0.5], ["O", "24e", 0.2578, 0, 0]], "relaxed_in": "r²SCAN", "starting_structure": "a guess, made by putting other elements into another crystal's structure, with its cell estimated from like compounds, by learned potentials and a fit to DFT's volumes"}, "values": {"refractive_index_at_long_wavelengths": 2.15, "electronic_permittivity": 4.62, "refractive_index_at_589_nm": 2.33, "abbe_number": null, "onset_of_direct_absorption_at_1_per_μm_eV": 2.61, "onset_above_band_gap_eV": 0.35, "onset_of_direct_absorption_at_10_per_μm_eV": 2.64, "direct_absorption_at_589_nm_per_μm": 0, "efficiency_of_an_ideal_solar_cell_0.5_μm_thick_by_direct_absorption_percent": 8.6}, "ground_state": {"method": "r²SCAN", "program": "dft", "energy_above_hull_meV_per_atom": 0, "magnetic_order": "ferromagnetic"}, "notes_on_the_results": {"notes": ["Every transition is moved up by 1.75 eV, which makes the least direct gap 2.61 eV, as in HSE06. The band gap in HSE06 is 2.27 eV, and without phonons nothing is absorbed between the two.", "The transition across r²SCAN's least direct gap, at a point near k = (0.39, 0.39, 0), is weak: its Kane energy 2|p|²/m is 0.39 eV, as a mean over polarisations. No transition at that point up to 3.0 eV higher has a mean Kane energy of 1 eV. But absorption is strong just above that gap, so the transition across the least direct gap doesn't describe the edge.", "The polarisations' onsets lie close together: their spread, from where one reaches 1 per μm to where all do, is 0.08 eV.", "Up to 10 eV, the mean ε₂, smoothed by 0.1 eV, has peaks of 4.0 at 3.0 eV, 2.3 at 5.6 eV and 3.6 at 8.2 eV.", "The mean index rises by 0.4515 from 656 to 486 nm, for an Abbe number of 3.0, which doesn't count, since the crystal absorbs at or near those wavelengths.", "Sunlight (AM1.5G) offers 9.5 mA/cm² above the band gap of 2.27 eV, of which a film 500 nm thick on a mirror, with no reflection at its front, absorbs 4.8 by direct transitions. With only the radiative loss of a perfect absorber with that gap, a film's efficiency would be 8.6%. With so indirect a gap a real film also absorbs with a phonon's help, as silicon does, and could be far more efficient. That is as uncertain as the absorption near the edge.", "The shift exceeds the gap that it corrects, so the strength of the absorption near the edge is uncertain. Where that absorption is strong, the index is uncertain too, even at long wavelengths. In a magnet one shift for all transitions is crude, and those within an ion's own shell, which colour many such crystals, are missing. Its magnetic order, with its orbitals, has less symmetry than the given structure, and so adds to any difference between polarisations. Domains, or warmth, would average that part out. With Am, spin–orbit coupling could lower the edge by anything from almost nothing to about 1.2 eV, and no value from this spectrum is corrected for that. If p, d or f levels of Am form a band edge, spin–orbit coupling mixes them, which can brighten a weak or forbidden transition, though not one that parity forbids. r²SCAN misplaces the f levels of Am, so the transitions from or to them are unreliable.", "The order of its spins splits polarisations that the given structure makes alike, so the spread of the onsets is unsure, and the birefringence may owe something to that order.", "The remaining notes are on the crystal's structure and ground state.", "The ground state's moments on americium are the spins alone, without the orbital moments that spin–orbit coupling brings. The real moments on americium, and their order, may be quite different, or they may vanish.", "A distortion to a lower symmetry strains the crystal by up to 0.8% and shifts atoms by up to 0.04 Å, which is averaged out in the structure that is given."]}, "run_times": {"this_property": ["HSE06 single point with band energies, 2 runs (10 atoms, 75 k-points, bands at 5 k-points, spin-polarised): 5.4 to 7.9 min each on 16 vCPUs (Intel Xeon).", "PBEsol+U single point, 2 runs (10 atoms, 16 k-points, spin-polarised): 4 to 11 s each on 4 vCPUs.", "PBEsol+U search for the lowest filling of the orbitals (10 atoms, 16 k-points, spin-polarised, light settings): 89 s on 4 vCPUs (Intel Xeon).", "r²SCAN single point with independent-particle optics, 2 runs (10 atoms, 6×6×6 k-mesh, spin-polarised): 71 s (1 k-point for the optics, 36 empty bands) and 15 min (56 empty bands, k·p interpolation between the k-points) on 4 vCPUs (Intel Xeon).", "Together these used 4.7 vCPU-hours."]}}